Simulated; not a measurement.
{"formula": "Cu2MgGeTe4", "space_group": "I-42m", "property": "point defect", "of": {"defect": "Cu vacancy"}, "method": {"name": "HSE06 supercell at one k-point, with the atoms held where r²SCAN+rVV10 left them after a search in PBEsol, and corrected for its size", "program": "VASP 6.6.1, with our DFT code for the band gap and the permittivities, and pydefect 0.10.1 for the correction", "known_error": "This sort of defect wasn't checked systematically, but donors' levels deeper than 0.1 eV were 0.3 eV from measured ones on average, and anion vacancies' 0.5 eV."}, "notes": ["A shallow level's depth isn't the hybrid's own, since the model takes its mass and permittivity from the study in r²SCAN.", "The remaining notes are on the crystal's structure and ground state.", "The ground state's two gaps alone don't show whether spin–orbit coupling has inverted the bands.", "r²SCAN+rVV10 puts Cu's and Ag's filled d levels too high, so such a compound's gap is typically 0.6 to 1.1 eV too narrow, and can close.", "With spin–orbit coupling a gap in r²SCAN+rVV10 is usually too narrow, unless the bands are inverted, so it needn't be nearer the real one than the gap without."], "caution": "Some of these results are doubtful; see the notes after them.", "values": {"host_band_gap_eV": 0.88, "stable_charges": [0, -1], "transition_levels": [{"charges": "0/-1", "above_valence_band_eV": 0.05, "below_conduction_band_eV": 0.83, "kind": "shallow acceptor"}]}, "structure": {"cell": {"a": 6.142, "c": 11.887}, "sites": [["Cu", "4d", 0, 0.5, 0.25], ["Mg", "2a", 0, 0, 0], ["Ge", "2b", 0, 0, 0.5], ["Te", "8i", 0.2379, 0.2379, 0.3636]], "relaxed_in": "r²SCAN+rVV10", "starting_structure": "a calculated one from the Alexandria database"}, "ground_state": {"method": "r²SCAN+rVV10", "program": "our DFT code", "energy_above_hull_meV_per_atom": 31, "magnetic_order": "none"}, "notes_on_the_results": {"notes": ["Charges from +1 to −1 were calculated, in a supercell of 48 atoms whose images lie 11.4 Å apart. There, at one mean-value k-point, away from Γ, VASP relaxed six defect structures with PBEsol, and then, with r²SCAN+rVV10, the best at each charge that the defect held. A relaxation stops, often at its first step in the second functional, once it is predicted to gain under 4 meV more in the first or 8 meV in the second, and that gain is counted. One that runs out of steps may have up to 50 meV left. The size correction (after Kumagai and Oba) uses a static permittivity of 11.1 to 12.3 by axis, from our DFT code's perturbation theory with r²SCAN. That functional gives this crystal a direct gap of only 0.43 eV, so the permittivity is a rough one, from a coarse k-mesh that avoids the points of high symmetry.", "VASP then ran HSE06 on two of the defect's structures and on the perfect cell, with the atoms held. Those are the states that were stable in r²SCAN or might become so, and the hybrid hasn't tested any other charge. The valence-band top is the perfect cell's highest level, moved by r²SCAN's step from its k-point to the true top, and the gap of 0.9 eV is HSE06's by our DFT code. These values leave out spin–orbit coupling, which narrows the ground state's gap by 0.15 eV.", "As the Fermi level rises through the gap, the defect's charge goes from 0 to −1. (0/−1) is shallow: no deeper state of its hole was found, and a hydrogen-like model with a calculated band mass of 0.45 free-electron masses binds it by roughly 0.046 eV. No positive state was found to be stable in the gap.", "Counting from the valence-band top, the study from r²SCAN+rVV10's energies, in the same gap, has (0/−1) shallow, about 0.046 eV from the valence-band top by a hydrogen-like model.", "At a charge of −1, its 4 nearest Te (at first 2.56 Å away) move about 0.15 Å inwards.", "In HSE06 some of the charge is in a band at a charge of 0, so that state is left out.", "These further numbers aren't settled. A state at a charge of 0 isn't counted, since some of the charge is in a band. If it is counted, then by HSE06's own states, at 0 and −1, (0/−1) lies 0.06 eV above the valence-band top. The energy of so spread a hole depends on the cell. At its one k-point, the perfect crystal's highest filled level lies 0.14 eV below the valence-band top, and the hole gains up to 0.10 eV by exchange with itself."]}, "run_times": {"this_property": ["Our DFT code, r²SCAN single point, 2 runs (8 atoms): 12 s (75 k-points) and 17 s (200 k-points) on 4 vCPUs (Intel Xeon 6975P-C).", "Our DFT code, r²SCAN single point with band energies, 3 runs (8 atoms): from 18 s (75 k-points, bands at 4 k-points) to 72 s (5×5×5 k-mesh, bands at 70 k-points) on 4 vCPUs, summing to 1.9 min.", "Our DFT code, HSE06 single point with band energies (8 atoms, 75 k-points, bands at 2 k-points): 58 s on 16 vCPUs (AMD EPYC).", "Our DFT code, HSE06 single point (8 atoms, 75 k-points): 30 s on 16 vCPUs (AMD EPYC).", "Our DFT code, r²SCAN DFPT permittivity and Born charges with their ground state (8 atoms, 32 k-points): 7.1 min on 4 vCPUs (Intel Xeon 6975P-C).", "Our DFT code, r²SCAN DFPT Γ-point phonons with their ground state (8 atoms, 32 k-points): 16 min on 4 vCPUs (AMD EPYC 9R45).", "pydefect, finite-size charge corrections, 6 runs: 2 to 3 s each on 4 vCPUs (AMD EPYC), summing to 14 s.", "Its runs, timed or not, include those on the perfect crystal, and the semilocal search for the defect's structures."]}}